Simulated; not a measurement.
{"formula": "Sn2TeAt2", "space_group": "R-3m", "property": "lattice thermal conductivity", "of": {"temperature_K": 300}, "method": {"name": "the phonons' Boltzmann equation with three-phonon, four-phonon and isotope scattering, and wave-like tunnelling between branches, on forces from r²SCAN+rVV10", "program": "The DFT code, phono3py 4.13 and FourPhonon 1.3, with our own scripts for the force constants", "known_error": "In our test of r²SCAN+rVV10 near 300 K on 14 crystals of layers or chains, and none of molecules, it was typically a factor of 1.4 from the measured value, and mostly too high."}, "notes": ["The crystal is taken as perfectly ordered, and any mixing of its elements on one kind of site, as in a solid solution, would usually lower the conductivity, and greatly if their masses differ widely.", "The conductivity is a mean over directions, for the perfect lattice as it is at 0 K, whether or not that survives to this temperature.", "The force constants were fitted to the forces in 114 randomly displaced supercells, with Born charges found by perturbation theory with r²SCAN.", "Across weak bonds the value is the least sure: in three layered crystals, other random supercells moved it by 11 to 24%, and the ratio of the best direction to the worst by up to 37%.", "The strongest bonds set the cubic forces' share, which says little of a loosely held atom.", "The carriers' medians are weighted by the heat that each mode carries, and that of the free path needn't be the product of the other two. These medians follow whichever modes still carry the heat, so more scattering can raise them.", "The carriers' speed along a direction is only its part that way, and the figures that name no direction are of the mean.", "Branches are counted from the lowest at each wavevector.", "The phonons' mesh has 2,601 wavevectors, and a listed mode's share of the heat is that of all its equivalent wavevectors together. The modes nearest Γ also stand for the longer waves that the mesh misses, so their shares, and those of the lowest frequencies, depend on the mesh.", "Tunnelling between branches is in the conductivity, and is left out of the shares of the heat and of the medians.", "At is taken as one isotope, and the defects that radioactive decay leaves in a real crystal, which lower its conductivity, are left out.", "Wavevectors q are in the reciprocal axes of the conventional cell.", "The vibrations are calculated without spin–orbit coupling, which can shift them with such heavy atoms.", "The remaining notes are on the crystal's structure and ground state.", "Nearly all the compounds of At from which the hull is built are copies of like elements' compounds, so a missing competing phase is likelier than usual.", "Spin–orbit coupling, left out unless a result names it, is strong in At. In our r²SCAN tests it raised four astatides' formation energies by 0.2 eV per At atom, lowered KAtF₄'s by as much, and narrowed the astatides' gaps by up to 0.9 eV.", "The ground state's two gaps alone don't show whether spin–orbit coupling has inverted the bands.", "Without spin–orbit coupling, a narrow gap in r²SCAN+rVV10 of a compound of Sb, Te, Hg or Tl can be too wide as well as too narrow.", "With spin–orbit coupling a gap in r²SCAN+rVV10 is usually too narrow, unless the bands are inverted, so it needn't be nearer the real one than the gap without."], "caution": "Some of these results are doubtful; see the notes after them.", "values": {"conductivity_W_per_m_K": 0.97, "conductivity_by_axis_W_per_m_K": {"a": 1.2, "b": 1.2, "c": 0.49}, "isotopically_pure_conductivity_W_per_m_K": 0.98, "conductivity_in_100_nm_grains_W_per_m_K": 0.79, "conductivity_by_axis_within_one_100_nm_grain_W_per_m_K": {"a": 1.0, "b": 1.0, "c": 0.37}, "frequency_below_which_heat_is_carried_in_100_nm_grains_cm-1": {"50%": 28, "90%": 80}, "percent_of_heat_by_the_lowest_three_branches_in_100_nm_grains": 75, "lattice_thermal_diffusivity_mm2_per_s": 0.91, "isochoric_heat_capacity_MJ_per_m3_K": 1.07, "heat_carriers": {"median_free_path_nm": 16, "median_speed_km_per_s": 1.3, "median_lifetime_ps": 14, "percent_of_heat_capacity_that_carries_half_the_heat": 2.4}, "heat_carriers_along_the_best_direction": {"median_speed_km_per_s": 0.98, "median_lifetime_ps": 13, "percent_of_heat_capacity_that_carries_half_the_heat": 1.8}, "heat_carriers_along_the_worst_direction": {"median_speed_km_per_s": 0.68, "median_lifetime_ps": 22, "percent_of_heat_capacity_that_carries_half_the_heat": 0.41}, "frequency_below_which_heat_is_carried_cm-1": {"50%": 25, "90%": 74}, "percent_of_heat_by_frequency_cm-1": {"0 to 10": 14, "10 to 20": 24, "20 to 30": 25, "30 to 40": 16, "40 to 50": 5, "50 to 60": 3, "60 to 70": 2, "70 to 80": 4, "80 to 90": 3, "over 90": 5}, "percent_of_heat_by_branch": {"1": 30, "2": 27, "3": 23, "4": 1, "5": 1, "6": 2, "7 to 15": 16}, "modes_that_carry_the_most_heat": [{"branch": 3, "at": "q = (1/17, 0, 0)", "equivalent_wavevectors": 6, "frequency_cm-1": 14, "speed_km_per_s": 2.8, "lifetime_ps": 36, "percent_of_heat": 3.2}, {"branch": 1, "at": "q = (0, 1/17, 1/3)", "equivalent_wavevectors": 6, "frequency_cm-1": 6, "speed_km_per_s": 1.4, "lifetime_ps": 100, "percent_of_heat": 2.1}, {"branch": 2, "at": "q = (1/17, 0, 0)", "equivalent_wavevectors": 6, "frequency_cm-1": 8, "speed_km_per_s": 1.7, "lifetime_ps": 52, "percent_of_heat": 1.8}, {"branch": 1, "at": "q = (1/17, 0, 0)", "equivalent_wavevectors": 6, "frequency_cm-1": 7, "speed_km_per_s": 1.6, "lifetime_ps": 57, "percent_of_heat": 1.7}, {"branch": 3, "at": "q = (0, 1/17, 1/3)", "equivalent_wavevectors": 6, "frequency_cm-1": 17, "speed_km_per_s": 2.6, "lifetime_ps": 26, "percent_of_heat": 1.6}, {"branch": 3, "at": "q = (0, 0, 1/3)", "equivalent_wavevectors": 2, "frequency_cm-1": 7, "speed_km_per_s": 2.1, "lifetime_ps": 150, "percent_of_heat": 1.6}, {"branch": 3, "at": "q = (1/17, 0, 1/3)", "equivalent_wavevectors": 6, "frequency_cm-1": 13, "speed_km_per_s": 2.1, "lifetime_ps": 38, "percent_of_heat": 1.6}, {"branch": 2, "at": "q = (1/17, 1/17, 1/3)", "equivalent_wavevectors": 12, "frequency_cm-1": 15, "speed_km_per_s": 1.9, "lifetime_ps": 21, "percent_of_heat": 1.2}], "heat_capacity_weighted_anharmonic_linewidth_percent_of_frequency": 6.0, "cubic_forces_at_classical_thermal_displacements_percent_of_harmonic": 26, "four_phonon_percent_of_heat_carrying_phonons_scattering": 12, "tunnelling_percent_of_conductivity": 13}, "structure": {"cell": {"a": 4.508, "c": 32.584}, "sites": [["Sn", "6c", 0, 0, 0.3891], ["Te", "3a", 0, 0, 0], ["At", "6c", 0, 0, 0.2172]], "relaxed_in": "r²SCAN+rVV10", "starting_structure": "a guess, made by putting other elements into another crystal's structure, with its cell estimated from like compounds, by learned potentials and a fit to DFT's volumes"}, "ground_state": {"method": "r²SCAN+rVV10", "program": "dft", "energy_above_hull_meV_per_atom": 8, "magnetic_order": "none"}, "notes_on_the_results": {"notes": ["The conductivity would be 14% higher without four-phonon scattering, and unchanged in the relaxation-time approximation.", "Our own correction for the longest sound waves, which phono3py's mesh samples poorly, gives 6% of the conductivity.", "The grains' walls are taken to scatter every phonon. The conductivity in grains includes 0.13 W/(m K) of tunnelling, which was calculated again with the walls' scattering added to the modes' widths. The values by axis within one grain include tunnelling.", "Tunnelling isn't calculated again for the mean values without four-phonon scattering and with one isotope of each element, but is held at 0.13 W/(m K).", "By the fitted force constants, the lowest optical mode at Γ is 40 cm⁻¹, moving the atoms mostly perpendicular to c, with 64% of its kinetic energy on Sn and 36% on At; and the lowest mode of the waves that double the cell, at q = (0, 0, 3/2), is 11 cm⁻¹, moving the atoms mostly perpendicular to c, with 44% of its kinetic energy on Sn, 40% on At and 16% on Te. Under 40 cm⁻¹ the fit can be off by tens of cm⁻¹, and can hide a weak instability. A mode can be low because its atoms are heavy, so these shares needn't show which atom is held most loosely.", "At 300 K its phonons are strongly damped. Heat then also shifts their frequencies, which is left out, and can change the value by a third or more.", "A separate calculation of its harmonic spectrum, by frozen waves, found no imaginary mode at its own wavevectors."]}, "run_times": {"this_property": ["Drawing of randomly displaced supercells: 1 s on 4 vCPUs (Intel Xeon).", "r²SCAN+rVV10 single point, 80 runs: from 23 s (25 atoms, 8 k-points) to 2.1 min (30 atoms, 2×2×2 k-mesh) on 16 vCPUs, summing to 78 min.", "r²SCAN+rVV10 single point, 38 runs (20 atoms): from 1.7 min (2×2×2 k-mesh) to 3.0 min (12 k-points) on 4 vCPUs (Intel Xeon), summing to 87 min.", "r²SCAN DFPT permittivity and Born charges with their ground state (5 atoms, 256 k-points, 256-point k-mesh for the field's response in a reduced basis, 3,872-point k-mesh for the sum of the electric susceptibility): 3.9 min on 16 vCPUs (Intel Xeon).", "phono3py and FourPhonon, phonon Boltzmann transport with three-phonon scattering and randomly sampled four-phonon processes, after a fit of force constants to given forces (5 atoms, 2,601 three-phonon q-points): 4.4 min on 16 vCPUs (AMD EPYC).", "Together these used 29 vCPU-hours."]}}